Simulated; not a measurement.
{"formula": "Ba6Sb2NSe", "space_group": "P2_1/c", "property": "band gap", "method": {"name": "HSE06, without phonons or spin–orbit coupling", "program": "dft", "known_error": "In our tests HSE06 left no gap in two magnets that are measured to have one of about 1 eV or more."}, "notes": ["The calculation keeps the crystal's symmetry, so it could miss a gap that needs orbitals or charges to order, or atoms to pair."], "caution": "The crystal's structure or ground state is in some doubt; see the notes after the results.", "values": {"band_gap_eV": 0.0}, "structure": {"cell": {"a": 7.645, "b": 8.736, "c": 13.674, "beta": 124.06}, "sites": [["Ba", "4e", 0.1124, 0.2132, 0.4481], ["Ba", "4e", 0.2479, 0.6739, 0.45], ["Ba", "4e", 0.3292, 0.0328, 0.2292], ["Sb", "4e", 0.2061, 0.0892, 0.7482], ["N", "2a", 0, 0, 0], ["Se", "2d", 0.5, 0, 0.5]], "relaxed_in": "r²SCAN+rVV10", "starting_structure": "a calculated one from the Alexandria database"}, "ground_state": {"method": "r²SCAN+rVV10", "program": "dft", "energy_above_hull_meV_per_atom": 100, "band_gap_eV": 0.0, "band_gap_with_spin_orbit_eV": 0.0, "magnetic_order": "ferromagnetic", "kind_of_order_is_decided_in_this_method": false}, "notes_on_the_results": {"notes": ["It isn't counted as a half-metal in HSE06: the minority spin has a gap of 1.81 eV, but the Fermi level lies at or beyond its upper edge.", "The remaining notes are on the crystal's structure and ground state.", "The magnetic order is undecided, since a rougher run with opposed spins, which are slight within the atomic spheres, ended near or below parallel spins and wasn't followed up. DFT often gives a metal weak moments that the real one lacks, so this one's may not be real."]}, "run_times": {"this_property": ["HSE06 single point with band energies (20 atoms, 12 k-points, bands at 12 k-points, spin-polarised): 1.8 min on 32 vCPUs (Intel Xeon)."]}}